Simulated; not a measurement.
{"formula": "NaSr3IrO6", "space_group": "R-3c", "property": "effective masses", "method": {"name": "r²SCAN without spin–orbit coupling or phonons, as the bare bands' conductivity masses, averaged over each edge's carriers at 300 K", "program": "The DFT code and BoltzTraP2 26.3.1", "known_error": "We have no test on magnets or on bands as narrow as its electrons' and holes', whose masses depend strongly on the functional, and whose real carriers often hop as small polarons."}, "notes": ["A carrier's mass is the harmonic mean over directions.", "The distance to the next band is the least at one k-point, among the states within 0.1 eV of the edge.", "The masses are averaged over magnetic domains.", "Spin–orbit coupling on its heavy atoms can change the masses markedly.", "The moments are held in their order, which a real crystal may have lost at 300 K. Another order, even of nearly the same energy, can halve or double a heavy mass.", "The magnetic cell is 4 times as large as the crystal's primitive cell. That folds the bands, so the next band can be the same one, brought from another wavevector.", "The remaining notes are on the crystal's structure and ground state.", "The magnetic orders were compared without spin–orbit coupling, which is strong on Ir, and can change which is lowest.", "r²SCAN can choose the wrong magnetic order, or give one to a crystal that really has none."], "caution": "Some of these results are doubtful; see the notes after them.", "structure": {"cell": {"a": 9.638, "c": 11.53}, "sites": [["Na", "6a", 0, 0, 0.25], ["Sr", "18e", 0.3581, 0, 0.25], ["Ir", "6b", 0, 0, 0], ["O", "36f", 0.0228, 0.1783, 0.3998]], "relaxed_in": "r²SCAN", "starting_structure": "a measured one from the Crystallography Open Database"}, "values": {"electron_mass_mₑ": 3.6, "electron_masses_by_direction_mₑ": {"in the ab plane": 3.2, "along c": 4.6}, "electron_density_of_states_mass_mₑ": 3.4, "effective_density_of_conduction_states_at_300_K_per_cm3": 1.6e+20, "distance_to_the_next_conduction_band_of_its_spin_eV": 0.01, "hole_mass_mₑ": 8.6, "hole_masses_by_direction_mₑ": {"in the ab plane": 6.7, "along c": 20}, "hole_density_of_states_mass_mₑ": 5.7, "effective_density_of_valence_states_at_300_K_per_cm3": 3.4e+20, "distance_to_the_next_valence_band_of_its_spin_eV": 0.0}, "ground_state": {"method": "r²SCAN", "program": "dft", "energy_above_hull_meV_per_atom": 0, "magnetic_order": "antiferromagnetic", "kind_of_order_is_decided_in_this_method": false}, "notes_on_the_results": {"notes": ["The gap of these bands, 0.16 eV, is well under HSE06's, 1.36, but HSE06 can overstate the gaps of such compounds, so either may be the nearer.", "The real crystal may be a metal, without these band edges.", "The remaining notes are on the crystal's structure and ground state.", "In its magnetic order, a distortion strains the crystal by up to 1.0% and shifts atoms by up to 0.05 Å, which is averaged out in the structure that is given.", "The ground state's band edges weren't searched for again with spin–orbit coupling, so its gap with that may be too wide.", "Without a U, the gap in r²SCAN of a compound with moments on an open d shell can be several times too narrow.", "By the formula's charges, its Ir has four 5d electrons, and in an octahedron spin–orbit coupling usually leaves such an ion with no moment (J = 0). So the real crystal may well have no moments on Ir, and no order of them. In our tests K₂OsBr₆ and Ba₂YIrO₆ kept their moments even with the coupling, though both are really non-magnetic (Warzanowski et al., doi:10.1103/PhysRevB.108.125120, 2023; and Hammerath et al., arXiv:1707.06027, 2017)."]}, "run_times": {"this_property": ["r²SCAN single point with band energies, 8 runs (88 atoms, 32 k-points, spin-polarised): from 85 s (bands at 1 k-point) to 9.7 min (bands at 160 k-points) on 16 vCPUs (AMD EPYC), summing to 48 min.", "BoltzTraP2, band interpolation and Boltzmann transport (88 atoms, 32 bands, 118 irreducible k-points): 5 s on 4 vCPUs (Intel Xeon).", "Together these used 13 vCPU-hours."]}}